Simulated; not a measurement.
{"formula": "LiTlY2S4", "space_group": "Cmcm", "property": "electric field gradients and quadrupole couplings", "method": {"name": "r²SCAN", "program": "dft", "known_error": "In our tests on 74 crystals, 83 quadrupole couplings of various elements lay typically 10% from the measured ones, and within 25% four times in five, though small ones can be far off."}, "notes": ["The gradients are for atoms at rest. Vzz is the tensor's principal value of largest size. A coupling is the size of eQVzz/h, for the isotope's tabulated quadrupole moment Q (Stone, IAEA, INDC(NDS)-0833, 2021). A site's number counts its element's sites in the structure's order.", "Spin–orbit coupling is left out, which can move the gradients at and beside Tl. In our tests it moved some heavy elements' by next to nothing, and Bi's in Bi₂Se₃ by over half.", "We haven't compared a gradient at Tl with measurement, so the known error doesn't cover it.", "The remaining notes are on the crystal's structure and ground state.", "The gap in r²SCAN is typically 20 to 30% too narrow, by our tests."], "structure": {"cell": {"a": 4.011, "b": 13.414, "c": 14.012}, "sites": [["Li", "4c", 0, 0.1736, 0.25], ["Tl", "4c", 0, 0.8994, 0.25], ["Y", "8f", 0, 0.3655, 0.5606], ["S", "4a", 0, 0, 0], ["S", "4c", 0, 0.5777, 0.25], ["S", "8f", 0, 0.2624, 0.1061]], "relaxed_in": "r²SCAN", "starting_structure": "a calculated one from the Alexandria database"}, "values": {"sites": {"Li": {"Vzz_1e21_V_per_m2": -0.048, "asymmetry": 0.15, "Vzz_axis": "along a", "isotope": "7Li", "quadrupole_coupling_size_MHz": 0.046, "highest_NQR_line_MHz": 0.023}, "Tl": {"Vzz_1e21_V_per_m2": 10.3, "asymmetry": 0.36}, "Y": {"Vzz_1e21_V_per_m2": 1.53, "asymmetry": 0.35}, "S1": {"Vzz_1e21_V_per_m2": 2.08, "asymmetry": 0.74, "isotope": "33S", "quadrupole_coupling_size_MHz": 3.49, "highest_NQR_line_MHz": 1.9}, "S2": {"Vzz_1e21_V_per_m2": -0.47, "asymmetry": 0.21, "isotope": "33S", "quadrupole_coupling_size_MHz": 0.784, "highest_NQR_line_MHz": 0.395}, "S3": {"Vzz_1e21_V_per_m2": 1.26, "asymmetry": 0.39, "isotope": "33S", "quadrupole_coupling_size_MHz": 2.12, "highest_NQR_line_MHz": 1.09}}}, "ground_state": {"method": "r²SCAN", "program": "dft", "energy_above_hull_meV_per_atom": 26, "magnetic_order": "none"}, "run_times": {"this_property": ["r²SCAN single point with electric field gradients (16 atoms, 96 k-points): 20 s on 4 vCPUs (Intel Xeon)."]}}